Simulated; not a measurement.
{"formula": "K3NaMg2F9", "space_group": "P-3m1", "property": "plasma frequency and Fermi velocity", "method": {"name": "r²SCAN", "program": "The DFT code and BoltzTraP2 26.3.1", "known_error": "In our tests on 28 metals, its plasma frequencies missed the measured ones by 13% in the median and were mostly too high, most of all in the magnets Fe and FeSn, at 1.7 and 2.6 times the measured."}, "notes": ["BoltzTraP2 interpolated the bands from 336 irreducible k-points. The sums over the Fermi surface are at 300 K, without spin–orbit coupling. The plasma frequency is Drude's, unscreened. All electrons are taken to have one mean free path λ, which isn't calculated. Correlations that make electrons heavier are left out.", "These are the figures of the magnetic order that is given, and can change much with that order.", "The remaining notes are on the crystal's structure and ground state.", "r²SCAN can give a metal moments that are too large, or that the real one lacks, and can choose the wrong order."], "caution": "The crystal's structure or ground state is in some doubt; see the notes after the results.", "structure": {"cell": {"a": 5.735, "c": 7.192}, "sites": [["K", "1a", 0, 0, 0], ["K", "2d", "1/3", "2/3", 0.344], ["Na", "1b", 0, 0, 0.5], ["Mg", "2d", "1/3", "2/3", 0.8479], ["F", "3e", 0.5, 0, 0], ["F", "6i", 0.176, 0.824, 0.6838]], "relaxed_in": "r²SCAN", "starting_structure": "a calculated one from the Alexandria database"}, "values": {"plasma_frequency_eV": 0.92, "rms_fermi_velocity_1e5_m_per_s": 0.77, "resistivity_times_mean_free_path_1e-16_ohm_m2": 48.3, "lowest_plasma_frequency_eV": 0.59, "highest_plasma_frequency_eV": 1.05, "resistivity_times_mean_free_path_along_best_axis_1e-16_ohm_m2": 38.2, "resistivity_times_mean_free_path_along_worst_axis_1e-16_ohm_m2": 103, "spin_polarisation_of_current_percent": -100}, "ground_state": {"method": "r²SCAN", "program": "dft", "energy_above_hull_meV_per_atom": 43, "magnetic_order": "ferromagnetic", "kind_of_order_is_decided_in_this_method": false}, "notes_on_the_results": {"notes": ["The plasma frequency is 1.05 eV in the ab plane and 0.59 along c, with a root mean square of 0.92.", "The resistivity times λ is 38.2 × 10⁻¹⁶ Ω m² in the ab plane and 103 along c, with a harmonic mean of 48.3.", "The mean plasma frequency is 0.00 eV for the majority spin and 0.92 eV for the minority spin, which add in squares. In these sums the two spins have 0.00 and 0.75 states per eV and atom. With one relaxation time, the current's spin polarisation is 100%, in favour of the minority spin.", "The remaining notes are on the crystal's structure and ground state.", "The magnetic order is undecided, since a rougher run with opposed spins, which are slight within the atomic spheres, ended near or below parallel spins and wasn't followed up.", "The ground state's Fermi level lies about 0.1 eV below a gap of about 8.0 eV, with 1 hole between them for every 15 atoms. The crystal's carriers and moments are those of holes in its anions' p bands. A functional without exact exchange spreads such holes too far, and so can a hybrid on the same symmetric structure. A real crystal would probably trap them, on single anions or in bonds between two, and not be a magnetic metal."]}, "run_times": {"this_property": ["r²SCAN single point with band energies, 5 runs (15 atoms, 525 k-points, spin-polarised): from 20 s (bands at 55 k-points) to 2.0 min (bands at 320 k-points) on 16 vCPUs (Intel Xeon), summing to 4.1 min.", "BoltzTraP2, band interpolation and Boltzmann transport, 3 runs (15 atoms, 15 bands): from 5 s (336 irreducible k-points) to 7 s (131 irreducible k-points) on 4 vCPUs (AMD EPYC), summing to 18 s.", "Together these used 67 vCPU-minutes."]}}